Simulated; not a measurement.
{"material": "ScIr on AlSb(110)", "family": "metallic compounds on III–V and II–VI semiconductors", "design": {"semiconductor": "AlSb", "face": "(110)", "contact": "ScIr"}, "name": "ScIr on AlSb(110)", "semiconductor": "AlSb", "semiconductor_face": "(110)", "contact": "ScIr", "contact_structure": "relaxed from COD 1537629", "contact_space_group": "Pm-3m", "spin": "none, so any magnetic order is left out", "terminating_element": null, "segregated_element": null, "method": "Periodic cells of alternating semiconductor and contact, each with two interfaces and its own orientation of the contact, which takes the strain. The learned potential PET-MAD chose each cell's endings and arrangement. Our DFT code then relaxed all but the semiconductor's middle in r²SCAN (PAW, 480 eV). A barrier joins r²SCAN's Fermi level to the bulk's HSE06 band edges through the electrostatic potential in that middle, with spin–orbit coupling in the valence edge. It and the interface energy are means of the cell's two interfaces. The interface energy is against the bulk semiconductor and the strained contact, whose strain energy is the learned potential's, at the chemical potentials given, which are in the middle of any range that is left free, and against the pure element for any added atoms. That with no reservoir has each cell at the potentials that favour it least, of those that the two crystals allow. A relaxation has settled once its forces are under 0.12 eV/Å and the next step promises under 0.03 eV, or once they are under 0.35 eV/Å and two steps have gained under 0.03 eV.", "check_against_measurements": {"summary": "This method failed its comparison with measurements on such contacts. Against 47 published barriers of cleanly laid contacts on III–V crystals, nearly all pure metals and two on an antimony-covered face, it was 0.30 eV off (root mean square), and 0.19 eV too low on average. The difference between two contacts on one crystal was 0.22 eV off, which is worse than the 0.17 eV of predicting none, though the difference between two semiconductors under one metal did beat that. These compounds, the ordered alloys and interface energies are unchecked. So these values are this method's, and aren't known to be a real contact's.", "properties": {}}, "notes": ["every interface is clean and at 0 K; the search lets the outer 3 to 4 Å of each crystal mix, which for a reactive metal can take up most or all of the contact, as that may be only 11 Å thick", "the search is short and can miss the lowest arrangement, and the barriers have no image lowering or band bending", "the k-mesh is shifted to leave out the zone's centre, so states at a band's very edge aren't sampled; a negative barrier means that the Fermi level lies in the band, and its size is rough", "VASP supplied the band edges' small steps from the k-mesh to the true extrema, and the spin–orbit shift"], "caution": "Some of these results are doubtful; see the notes after them.", "electron_barrier_eV": 0.94, "hole_barrier_eV": 0.63, "hse06_band_gap_eV": 1.57, "interface_energy_J_per_m2": 0.58, "interface_energy_with_no_reservoir_J_per_m2": 1.04, "values_are": "means over the cells", "cells_without_a_result": 0, "barrier_standard_error_eV": 0.09, "barrier_standard_error_is": "from these cells' scatter", "chemical_potentials_against_the_elements_eV": {"Al": -0.27, "Sb": -0.27, "Sc": -1.14, "Ir": -1.14}, "cells": [{"contact_face": "(100)", "contact_strains_percent": [2.0, -3.8], "area_angstrom2": 81.0, "formula": "Al36Ir32Sb36Sc35", "electron_barrier_eV": 0.95, "hole_barrier_eV": 0.62, "interface_energy_J_per_m2": 0.62, "rough_electron_barriers_at_the_semiconductors_upper_and_lower_faces_from_the_field_in_its_middle_eV": [1.02, 0.89], "k_mesh": [4, 2, 1], "largest_force_eV_per_angstrom": 0.064, "relaxation_settled": true, "thickest_mixed_layer_angstrom": 0.6, "contact_atoms": 67, "contact_atoms_over_3.6_angstrom_from_the_semiconductors": 35, "structure_from_the_learned_potential": {"lattice_angstrom": [[0.0, 6.18, 0.0], [-13.11, 0.0, 0.0], [4.255, -3.084, 39.294]], "species": ["Sc", "Sc", "Sc", "Sc", "Sc", "Sc", "Sc", "Sc", "Ir", "Ir", "Ir", "Ir", "Ir", "Ir", "Ir", "Ir", "Al", "Al", "Al", "Sc", "Sc", "Sc", "Sc", "Sc", "Sb", "Sb", "Sb", "Sb", "Sb", "Sb", "Al", "Al", "Al", "Al", "Al", "Al", "Sb", "Sb", "Sb", "Al", "Al", "Al", "Sb", "Sb", "Sb", "Al", "Al", "Al", "Sb", "Sb", "Sb", "Al", "Al", "Al", "Sb", "Sb", "Sb", "Al", "Al", "Al", "Sb", "Sb", "Sb", "Al", "Al", "Al", "Sb", "Sb", "Sb", "Al", "Al", "Al", "Sb", "Sb", "Sb", "Sb", "Sb", "Sb", "Al", "Al", "Al", "Al", "Al", "Al", "Sb", "Sb", "Sb", "Sb", "Sb", "Sb", "Al", "Sc", "Sc", "Sc", "Sc", "Sc", "Sc", "Al", "Al", "Ir", "Ir", "Ir", "Ir", "Ir", "Ir", "Ir", "Ir", "Sc", "Sc", "Sc", "Sc", "Sc", "Sc", "Sc", "Sc", "Ir", "Ir", "Ir", "Ir", "Ir", "Ir", "Ir", "Ir", "Sc", "Sc", "Sc", "Sc", "Sc", "Sc", "Sc", "Sc", "Ir", "Ir", "Ir", "Ir", "Ir", "Ir", "Ir", "Ir"], "cartesian_positions_angstrom": [[-1.546, 0.318, -16.246], [-11.334, 0.324, -16.229], [-1.554, 3.392, -16.221], [-11.323, 3.402, -16.203], [-8.072, 0.295, -16.136], [-4.826, 3.359, -16.103], [-4.818, 0.281, -16.099], [-8.078, 3.37, -16.076], [-12.997, 4.972, -14.58], [-13.004, 1.941, -14.568], [-3.096, 4.883, -14.486], [-9.776, 4.946, -14.426], [-3.145, 1.846, -14.448], [-9.764, 1.875, -14.387], [-6.446, 4.862, -14.374], [-6.433, 1.81, -14.342], [-1.403, 0.327, -13.33], [-11.554, 0.349, -13.294], [-8.128, 0.234, -13.213], [-1.448, 3.494, -12.876], [-11.445, 3.516, -12.842], [-4.651, 0.049, -12.819], [-4.754, 3.262, -12.753], [-8.156, 3.443, -12.707], [-10.157, 1.362, -11.37], [-6.556, 1.388, -11.34], [-2.678, 1.404, -11.313], [-13.082, 4.731, -10.172], [-4.384, 4.744, -9.979], [-8.746, 4.757, -9.935], [-10.903, 3.237, -9.596], [-2.164, 3.306, -9.554], [-6.582, 3.296, -9.511], [-13.1, 6.105, -7.752], [-4.364, 6.17, -7.685], [-8.733, 6.168, -7.664], [-2.154, 1.506, -7.598], [-10.943, 1.498, -7.6], [-6.545, 1.502, -7.566], [-10.925, 3.09, -5.463], [-6.555, 3.09, -5.463], [-2.185, 3.09, -5.463], [-13.11, 4.635, -5.463], [-8.74, 4.635, -5.463], [-4.37, 4.635, -5.463], [-8.74, 0.0, -3.278], [-4.37, 0.0, -3.278], [-13.11, 0.0, -3.278], [-10.925, 1.545, -3.278], [-6.555, 1.545, -3.278], [-2.185, 1.545, -3.278], [-6.555, 3.09, -1.092], [-2.185, 3.09, -1.092], [-10.925, 3.09, -1.092], [-8.74, 4.635, -1.092], [-4.37, 4.635, -1.092], [0.0, 4.635, -1.092], [-4.37, 0.0, 1.092], [-13.11, 0.0, 1.092], [-8.74, 0.0, 1.092], [-6.555, 1.545, 1.092], [-2.185, 1.545, 1.092], [-10.925, 1.545, 1.092], [-2.185, 3.09, 3.278], [-10.925, 3.09, 3.278], [-6.555, 3.09, 3.278], [-4.37, 4.635, 3.278], [0.0, 4.635, 3.278], [-8.74, 4.635, 3.278], [-13.11, 0.0, 5.463], [-8.74, 0.0, 5.463], [-4.37, 0.0, 5.463], [-2.185, 1.545, 5.463], [-10.925, 1.545, 5.463], [-6.555, 1.545, 5.463], [-8.74, 4.48, 7.466], [-4.341, 4.624, 7.615], [-0.029, 4.625, 7.616], [-10.969, 3.071, 7.68], [-6.514, 3.07, 7.682], [-2.187, 3.015, 7.769], [-8.745, 6.178, 9.408], [-0.112, 0.11, 9.692], [-4.267, 0.11, 9.69], [-6.601, 1.554, 9.932], [-10.887, 1.557, 9.93], [-2.188, 1.706, 10.216], [-12.676, 4.53, 11.55], [-4.806, 4.528, 11.55], [-8.746, 4.7, 11.626], [-8.745, 1.915, 11.744], [-10.751, 3.296, 13.24], [-6.733, 3.291, 13.229], [-6.933, 0.166, 13.271], [-10.555, 0.169, 13.278], [-3.752, 0.353, 13.36], [-0.62, 0.349, 13.368], [-0.683, 3.463, 13.751], [-3.689, 3.464, 13.75], [-8.745, 1.813, 14.446], [-8.744, 4.875, 14.7], [-5.354, 1.819, 14.95], [-12.136, 1.821, 14.958], [-2.189, 1.891, 15.006], [-5.418, 4.95, 15.015], [-12.075, 4.95, 15.025], [-2.189, 5.018, 15.058], [-7.157, 3.371, 16.508], [-10.328, 3.371, 16.512], [-10.314, 0.296, 16.528], [-7.173, 0.296, 16.524], [-3.848, 0.318, 16.708], [-0.53, 0.318, 16.711], [-3.843, 3.407, 16.717], [-0.535, 3.407, 16.722], [-11.966, 1.849, 18.237], [-8.743, 1.844, 18.22], [-5.522, 1.85, 18.234], [-2.191, 1.855, 18.301], [-11.966, 4.937, 18.25], [-8.743, 4.927, 18.213], [-5.521, 4.939, 18.248], [-2.191, 4.949, 18.303], [-10.373, 0.302, 19.85], [-7.111, 0.304, 19.849], [-3.839, 0.304, 19.91], [-0.539, 0.301, 19.906], [-10.373, 3.392, 19.844], [-7.112, 3.394, 19.844], [-3.839, 3.394, 19.902], [-0.541, 3.39, 19.911], [-12.041, 1.846, 21.505], [-8.736, 1.856, 21.501], [-5.447, 1.854, 21.509], [-2.195, 1.839, 21.544], [-12.045, 4.933, 21.501], [-8.735, 4.952, 21.488], [-5.442, 4.943, 21.512], [-2.195, 4.929, 21.543]]}, "structure_relaxed_in_r2scan": {"lattice_angstrom": [[0.0, 6.18, 0.0], [-13.11, 0.0, 0.0], [4.253, -3.098, 39.35]], "species": ["Sc", "Sc", "Sc", "Sc", "Sc", "Sc", "Sc", "Sc", "Ir", "Ir", "Ir", "Ir", "Ir", "Ir", "Ir", "Ir", "Al", "Al", "Al", "Sc", "Sc", "Sc", "Sc", "Sc", "Sb", "Sb", "Sb", "Sb", "Sb", "Sb", "Al", "Al", "Al", "Al", "Al", "Al", "Sb", "Sb", "Sb", "Al", "Al", "Al", "Sb", "Sb", "Sb", "Al", "Al", "Al", "Sb", "Sb", "Sb", "Al", "Al", "Al", "Sb", "Sb", "Sb", "Al", "Al", "Al", "Sb", "Sb", "Sb", "Al", "Al", "Al", "Sb", "Sb", "Sb", "Al", "Al", "Al", "Sb", "Sb", "Sb", "Sb", "Sb", "Sb", "Al", "Al", "Al", "Al", "Al", "Al", "Sb", "Sb", "Sb", "Sb", "Sb", "Sb", "Al", "Sc", "Sc", "Sc", "Sc", "Sc", "Sc", "Al", "Al", "Ir", "Ir", "Ir", "Ir", "Ir", "Ir", "Ir", "Ir", "Sc", "Sc", "Sc", "Sc", "Sc", "Sc", "Sc", "Sc", "Ir", "Ir", "Ir", "Ir", "Ir", "Ir", "Ir", "Ir", "Sc", "Sc", "Sc", "Sc", "Sc", "Sc", "Sc", "Sc", "Ir", "Ir", "Ir", "Ir", "Ir", "Ir", "Ir", "Ir"], "cartesian_positions_angstrom": [[-1.547, 0.332, -16.28], [-11.336, 0.34, -16.265], [-1.556, 3.409, -16.254], [-11.328, 3.418, -16.24], [-8.075, 0.311, -16.179], [-4.816, 3.368, -16.159], [-4.812, 0.288, -16.136], [-8.076, 3.39, -16.126], [-13.003, 4.988, -14.583], [-13.004, 1.962, -14.586], [-3.104, 4.898, -14.517], [-9.763, 4.961, -14.465], [-3.157, 1.862, -14.48], [-9.752, 1.903, -14.426], [-6.44, 4.882, -14.417], [-6.429, 1.831, -14.408], [-1.421, 0.351, -13.372], [-11.52, 0.366, -13.35], [-8.12, 0.271, -13.257], [-1.458, 3.504, -12.905], [-11.45, 3.535, -12.872], [-4.631, 0.051, -12.823], [-4.742, 3.263, -12.796], [-8.154, 3.473, -12.751], [-10.186, 1.352, -11.382], [-6.564, 1.404, -11.387], [-2.622, 1.382, -11.312], [-13.086, 4.705, -10.12], [-4.4, 4.723, -9.97], [-8.747, 4.73, -9.883], [-10.902, 3.21, -9.596], [-2.167, 3.278, -9.553], [-6.596, 3.27, -9.505], [-13.104, 6.105, -7.744], [-4.368, 6.162, -7.688], [-8.739, 6.176, -7.661], [-2.165, 1.499, -7.582], [-10.95, 1.492, -7.586], [-6.545, 1.496, -7.554], [-10.925, 3.09, -5.463], [-6.555, 3.09, -5.463], [-2.185, 3.09, -5.463], [-13.11, 4.635, -5.463], [-8.74, 4.635, -5.463], [-4.37, 4.635, -5.463], [-8.74, 0.0, -3.278], [-4.37, 0.0, -3.278], [-13.11, 0.0, -3.278], [-10.925, 1.545, -3.278], [-6.555, 1.545, -3.278], [-2.185, 1.545, -3.278], [-6.555, 3.09, -1.092], [-2.185, 3.09, -1.092], [-10.925, 3.09, -1.092], [-8.74, 4.635, -1.092], [-4.37, 4.635, -1.092], [0.0, 4.635, -1.092], [-4.37, 0.0, 1.092], [-13.11, 0.0, 1.092], [-8.74, 0.0, 1.092], [-6.555, 1.545, 1.092], [-2.185, 1.545, 1.092], [-10.925, 1.545, 1.092], [-2.185, 3.09, 3.278], [-10.925, 3.09, 3.278], [-6.555, 3.09, 3.278], [-4.37, 4.635, 3.278], [0.0, 4.635, 3.278], [-8.74, 4.635, 3.278], [-13.11, 0.0, 5.463], [-8.74, 0.0, 5.463], [-4.37, 0.0, 5.463], [-2.185, 1.545, 5.463], [-10.925, 1.545, 5.463], [-6.555, 1.545, 5.463], [-8.742, 4.486, 7.452], [-4.349, 4.624, 7.596], [-0.026, 4.625, 7.595], [-10.965, 3.074, 7.685], [-6.52, 3.072, 7.687], [-2.188, 3.023, 7.754], [-8.746, 6.155, 9.43], [-0.122, 0.084, 9.691], [-4.258, 0.084, 9.693], [-6.601, 1.529, 9.916], [-10.889, 1.529, 9.912], [-2.19, 1.711, 10.152], [-12.742, 4.498, 11.537], [-4.747, 4.494, 11.537], [-8.745, 4.714, 11.639], [-8.747, 1.937, 11.747], [-10.784, 3.345, 13.272], [-6.708, 3.345, 13.274], [-6.928, 0.184, 13.309], [-10.564, 0.184, 13.309], [-3.777, 0.32, 13.415], [-0.602, 0.319, 13.416], [-0.683, 3.447, 13.768], [-3.697, 3.449, 13.77], [-8.744, 1.831, 14.457], [-8.745, 4.884, 14.794], [-5.381, 1.834, 14.998], [-12.11, 1.834, 14.996], [-2.19, 1.882, 15.028], [-5.422, 4.955, 15.052], [-12.068, 4.954, 15.051], [-2.19, 5.007, 15.081], [-7.15, 3.365, 16.558], [-10.341, 3.363, 16.558], [-10.327, 0.301, 16.578], [-7.165, 0.301, 16.58], [-3.845, 0.325, 16.736], [-0.534, 0.324, 16.734], [-3.838, 3.404, 16.74], [-0.542, 3.404, 16.742], [-11.988, 1.85, 18.267], [-8.744, 1.847, 18.262], [-5.504, 1.85, 18.267], [-2.19, 1.853, 18.324], [-11.988, 4.939, 18.267], [-8.744, 4.933, 18.236], [-5.502, 4.941, 18.268], [-2.19, 4.946, 18.332], [-10.384, 0.303, 19.871], [-7.106, 0.306, 19.875], [-3.838, 0.305, 19.936], [-0.542, 0.303, 19.93], [-10.385, 3.395, 19.862], [-7.104, 3.398, 19.865], [-3.839, 3.395, 19.93], [-0.544, 3.392, 19.939], [-12.028, 1.846, 21.533], [-8.741, 1.857, 21.522], [-5.464, 1.854, 21.54], [-2.194, 1.841, 21.575], [-12.03, 4.936, 21.528], [-8.74, 4.95, 21.506], [-5.459, 4.947, 21.538], [-2.193, 4.934, 21.575]]}}, {"contact_face": "(110)", "contact_strains_percent": [-3.8, -3.8], "area_angstrom2": 54.0, "formula": "Al27Ir19Sb27Sc23", "electron_barrier_eV": 1.09, "hole_barrier_eV": 0.48, "interface_energy_J_per_m2": 0.51, "k_mesh": [4, 4, 1], "largest_force_eV_per_angstrom": 0.086, "relaxation_settled": true, "thickest_mixed_layer_angstrom": 0.5, "contact_atoms": 42, "contact_atoms_over_3.6_angstrom_from_the_semiconductors": 22, "structure_from_the_learned_potential": {"lattice_angstrom": [[4.37, 6.18, 0.0], [-4.37, 6.18, 0.0], [0.082, -5.79, 42.1]], "species": ["Sc", "Sc", "Sc", "Sc", "Ir", "Ir", "Ir", "Ir", "Al", "Ir", "Sc", "Sc", "Sc", "Sb", "Sb", "Sb", "Al", "Sb", "Al", "Sb", "Al", "Sb", "Al", "Al", "Sb", "Al", "Al", "Sb", "Sb", "Al", "Al", "Sb", "Sb", "Al", "Al", "Sb", "Sb", "Al", "Al", "Sb", "Sb", "Al", "Al", "Sb", "Sb", "Al", "Al", "Sb", "Sb", "Al", "Al", "Sb", "Sb", "Sb", "Sb", "Al", "Al", "Al", "Al", "Sb", "Sb", "Sb", "Sb", "Al", "Al", "Al", "Sc", "Sc", "Sc", "Sc", "Ir", "Ir", "Ir", "Ir", "Ir", "Ir", "Sc", "Sc", "Sc", "Sc", "Ir", "Ir", "Ir", "Ir", "Sc", "Sc", "Sc", "Sc", "Ir", "Ir", "Ir", "Ir", "Sc", "Sc", "Sc", "Sc"], "cartesian_positions_angstrom": [[2.085, 3.032, -16.131], [2.1, 6.163, -16.083], [2.107, 9.223, -16.013], [-2.275, 6.19, -16.01], [-0.082, 10.796, -16.065], [-0.074, 7.704, -16.041], [-0.099, 1.515, -16.004], [-0.089, 4.62, -15.995], [-0.179, 9.244, -14.002], [2.135, 4.519, -13.886], [-0.028, 3.053, -13.662], [0.086, 6.371, -13.595], [4.102, 6.223, -13.561], [-2.303, 4.697, -13.368], [-2.122, 8.133, -12.266], [2.093, 7.869, -12.094], [2.075, 5.118, -11.567], [-0.055, 10.95, -9.922], [2.131, 9.346, -9.889], [0.052, 4.626, -9.823], [-2.124, 9.166, -9.706], [2.178, 7.79, -7.687], [4.315, 6.177, -7.662], [0.061, 6.16, -7.649], [-2.168, 7.618, -7.581], [-2.185, 9.27, -5.463], [-2.185, 3.09, -5.463], [0.0, 10.816, -5.463], [0.0, 4.635, -5.463], [0.0, 0.0, -3.278], [0.0, 6.18, -3.278], [-2.185, 7.725, -3.278], [2.185, 7.725, -3.278], [-2.185, 9.27, -1.092], [-2.185, 3.09, -1.092], [0.0, 10.816, -1.092], [0.0, 4.635, -1.092], [0.0, 0.0, 1.092], [0.0, 6.18, 1.092], [-2.185, 7.725, 1.092], [2.185, 7.725, 1.092], [2.185, 3.09, 3.278], [-2.185, 3.09, 3.278], [0.0, 10.816, 3.278], [0.0, 4.635, 3.278], [0.0, 0.0, 5.463], [0.0, 6.18, 5.463], [-2.185, 7.725, 5.463], [2.185, 7.725, 5.463], [2.184, 9.277, 7.633], [-2.193, 9.276, 7.634], [-0.002, 10.812, 7.654], [-0.002, 4.644, 7.667], [2.185, 7.717, 9.808], [-2.194, 7.716, 9.809], [-0.006, 12.36, 9.832], [-0.006, 6.185, 9.859], [-2.183, 3.113, 11.948], [2.165, 3.114, 11.948], [-0.007, 10.81, 12.019], [-0.007, 4.658, 12.066], [2.2, 7.756, 14.108], [-2.213, 7.758, 14.109], [-0.009, 5.958, 14.438], [-0.009, 11.959, 14.446], [-0.009, 8.22, 16.323], [1.93, 3.53, 16.488], [-1.95, 3.53, 16.487], [2.354, 6.531, 16.635], [-2.374, 6.532, 16.637], [-0.012, 10.958, 16.677], [-0.011, 5.245, 16.777], [-2.212, 8.105, 18.905], [2.198, 8.104, 18.903], [2.174, 4.993, 18.948], [-2.191, 4.993, 18.948], [-0.008, 9.606, 18.977], [-0.005, 3.444, 18.972], [-0.005, 6.598, 19.016], [-0.009, 0.358, 18.992], [-0.006, 8.097, 21.365], [-0.012, 11.182, 21.324], [-0.008, 1.912, 21.334], [-0.004, 5.0, 21.324], [2.179, 3.456, 21.328], [2.179, 6.542, 21.331], [-2.192, 3.45, 21.311], [-2.192, 6.551, 21.316], [-2.193, 8.1, 23.667], [2.178, 5.007, 23.744], [2.18, 8.086, 23.661], [-2.192, 5.002, 23.631], [-0.0, 3.46, 23.674], [-0.008, 6.548, 23.691], [-0.012, 9.643, 23.7], [-0.003, 0.355, 23.685]]}, "structure_relaxed_in_r2scan": {"lattice_angstrom": [[4.37, 6.18, 0.0], [-4.37, 6.18, 0.0], [0.102, -5.789, 42.115]], "species": ["Sc", "Sc", "Sc", "Sc", "Ir", "Ir", "Ir", "Ir", "Al", "Ir", "Sc", "Sc", "Sc", "Sb", "Sb", "Sb", "Al", "Sb", "Al", "Sb", "Al", "Sb", "Al", "Al", "Sb", "Al", "Al", "Sb", "Sb", "Al", "Al", "Sb", "Sb", "Al", "Al", "Sb", "Sb", "Al", "Al", "Sb", "Sb", "Al", "Al", "Sb", "Sb", "Al", "Al", "Sb", "Sb", "Al", "Al", "Sb", "Sb", "Sb", "Sb", "Al", "Al", "Al", "Al", "Sb", "Sb", "Sb", "Sb", "Al", "Al", "Al", "Sc", "Sc", "Sc", "Sc", "Ir", "Ir", "Ir", "Ir", "Ir", "Ir", "Sc", "Sc", "Sc", "Sc", "Ir", "Ir", "Ir", "Ir", "Sc", "Sc", "Sc", "Sc", "Ir", "Ir", "Ir", "Ir", "Sc", "Sc", "Sc", "Sc"], "cartesian_positions_angstrom": [[2.087, 3.013, -16.115], [2.089, 6.17, -16.083], [2.1, 9.241, -16.044], [-2.272, 6.175, -16.028], [-0.078, 10.791, -16.121], [-0.077, 7.71, -16.056], [-0.101, 1.516, -16.041], [-0.09, 4.614, -16.068], [-0.162, 9.273, -14.017], [2.136, 4.518, -13.905], [-0.056, 3.06, -13.693], [0.072, 6.388, -13.601], [4.103, 6.233, -13.565], [-2.319, 4.713, -13.319], [-2.135, 8.16, -12.254], [2.104, 7.851, -12.065], [2.052, 5.113, -11.576], [-0.047, 10.942, -9.911], [2.141, 9.338, -9.864], [0.051, 4.627, -9.797], [-2.128, 9.18, -9.7], [2.186, 7.783, -7.668], [4.322, 6.174, -7.659], [0.062, 6.167, -7.637], [-2.169, 7.622, -7.576], [-2.185, 9.27, -5.463], [-2.185, 3.09, -5.463], [0.0, 10.816, -5.463], [0.0, 4.635, -5.463], [0.0, 0.0, -3.278], [0.0, 6.18, -3.278], [-2.185, 7.725, -3.278], [2.185, 7.725, -3.278], [-2.185, 9.27, -1.092], [-2.185, 3.09, -1.092], [0.0, 10.816, -1.092], [0.0, 4.635, -1.092], [0.0, 0.0, 1.092], [0.0, 6.18, 1.092], [-2.185, 7.725, 1.092], [2.185, 7.725, 1.092], [2.185, 3.09, 3.278], [-2.185, 3.09, 3.278], [0.0, 10.816, 3.278], [0.0, 4.635, 3.278], [0.0, 0.0, 5.463], [0.0, 6.18, 5.463], [-2.185, 7.725, 5.463], [2.185, 7.725, 5.463], [2.184, 9.275, 7.636], [-2.189, 9.275, 7.636], [-0.002, 10.822, 7.655], [-0.002, 4.646, 7.663], [2.181, 7.721, 9.804], [-2.189, 7.722, 9.805], [-0.003, 12.361, 9.849], [-0.004, 6.174, 9.871], [-2.184, 3.124, 11.936], [2.174, 3.124, 11.939], [-0.005, 10.827, 12.042], [-0.006, 4.657, 12.08], [2.185, 7.729, 14.078], [-2.195, 7.732, 14.083], [-0.005, 6.008, 14.447], [-0.009, 12.021, 14.456], [-0.013, 8.201, 16.516], [1.957, 3.542, 16.451], [-1.988, 3.542, 16.45], [2.348, 6.536, 16.613], [-2.365, 6.537, 16.619], [-0.01, 10.975, 16.671], [-0.014, 5.228, 16.765], [-2.198, 8.097, 18.888], [2.181, 8.094, 18.885], [2.168, 4.982, 18.927], [-2.188, 4.986, 18.936], [-0.009, 9.615, 19.008], [-0.01, 3.424, 18.923], [-0.006, 6.574, 19.033], [-0.011, 0.348, 18.955], [-0.006, 8.093, 21.357], [-0.011, 11.167, 21.315], [-0.009, 1.902, 21.288], [-0.007, 4.999, 21.31], [2.17, 3.449, 21.316], [2.182, 6.541, 21.32], [-2.184, 3.45, 21.309], [-2.198, 6.548, 21.312], [-2.194, 8.101, 23.672], [2.18, 5.006, 23.703], [2.187, 8.078, 23.667], [-2.19, 5.0, 23.663], [-0.003, 3.455, 23.663], [-0.007, 6.552, 23.687], [-0.005, 9.635, 23.688], [-0.0, 0.362, 23.673]]}}, {"contact_face": "(110)", "contact_strains_percent": [-3.8, -3.8], "area_angstrom2": 81.0, "formula": "Al36Ir35Sb36Sc38", "electron_barrier_eV": 0.78, "hole_barrier_eV": 0.79, "interface_energy_J_per_m2": 0.63, "rough_electron_barriers_at_the_semiconductors_upper_and_lower_faces_from_the_field_in_its_middle_eV": [0.7, 0.86], "k_mesh": [4, 4, 1], "largest_force_eV_per_angstrom": 0.106, "relaxation_settled": true, "thickest_mixed_layer_angstrom": 2.8, "contact_atoms": 73, "contact_atoms_over_3.6_angstrom_from_the_semiconductors": 44, "structure_from_the_learned_potential": {"lattice_angstrom": [[4.37, 6.18, 0.0], [-8.74, 6.18, 0.0], [5.254, -0.897, 40.512]], "species": ["Sc", "Sc", "Sc", "Sc", "Sc", "Ir", "Sc", "Ir", "Ir", "Ir", "Ir", "Ir", "Sc", "Sc", "Ir", "Sc", "Ir", "Ir", "Ir", "Sc", "Ir", "Sc", "Sc", "Al", "Sb", "Al", "Al", "Sc", "Sb", "Sb", "Al", "Sb", "Sb", "Sb", "Al", "Al", "Sb", "Al", "Al", "Sb", "Al", "Sb", "Al", "Al", "Al", "Sb", "Sb", "Sb", "Al", "Al", "Al", "Sb", "Sb", "Sb", "Al", "Al", "Al", "Sb", "Sb", "Sb", "Al", "Al", "Al", "Sb", "Sb", "Sb", "Al", "Al", "Al", "Sb", "Sb", "Sb", "Al", "Al", "Al", "Sb", "Sb", "Sb", "Sb", "Al", "Sb", "Al", "Sb", "Al", "Al", "Al", "Sb", "Sb", "Al", "Sb", "Sb", "Sb", "Sc", "Sb", "Sc", "Al", "Al", "Sc", "Ir", "Ir", "Sc", "Sc", "Sc", "Ir", "Ir", "Sc", "Ir", "Ir", "Al", "Ir", "Ir", "Ir", "Ir", "Ir", "Sc", "Sc", "Sc", "Sc", "Ir", "Sc", "Sc", "Ir", "Ir", "Ir", "Ir", "Ir", "Ir", "Sc", "Sc", "Sc", "Sc", "Sc", "Sc", "Ir", "Ir", "Ir", "Ir", "Ir", "Ir", "Sc", "Sc", "Sc", "Sc", "Sc", "Sc"], "cartesian_positions_angstrom": [[-3.199, 2.275, -16.725], [-1.746, 7.393, -16.713], [-3.184, 11.508, -16.723], [2.632, 4.318, -16.707], [-0.252, 3.304, -16.684], [0.434, 5.888, -16.702], [-4.672, 6.331, -16.651], [-0.995, 0.718, -16.676], [-1.007, 9.939, -16.676], [-3.951, 8.924, -16.675], [-2.475, 4.819, -16.618], [-6.829, 7.915, -16.608], [1.809, 6.586, -14.453], [-2.485, 9.325, -14.433], [-4.654, 11.022, -14.39], [-1.086, 5.489, -14.318], [1.228, 4.004, -14.336], [-1.597, 2.91, -14.343], [-6.121, 5.714, -14.325], [0.46, 1.23, -14.28], [-3.368, 6.753, -14.299], [-3.952, 3.974, -14.16], [-5.431, 8.445, -14.147], [-3.247, 11.314, -12.385], [-1.423, 7.666, -12.337], [2.688, 4.929, -12.332], [-4.547, 6.213, -12.248], [0.081, 3.418, -12.088], [-2.302, 1.695, -11.957], [-6.745, 7.556, -11.521], [-2.089, 9.13, -10.08], [-4.362, 4.685, -9.971], [-4.397, 10.673, -9.913], [0.02, 4.879, -9.734], [-2.142, 3.201, -9.738], [2.043, 3.146, -9.508], [-2.208, 7.785, -7.724], [-4.361, 12.306, -7.698], [-4.33, 6.139, -7.698], [-2.147, 1.543, -7.651], [-0.023, 6.301, -7.524], [-6.536, 7.616, -7.525], [-2.185, 9.27, -5.463], [-6.555, 9.27, -5.463], [-2.185, 3.09, -5.463], [-4.37, 4.635, -5.463], [-4.37, 10.816, -5.463], [0.0, 4.635, -5.463], [-4.37, 6.18, -3.278], [-4.37, 12.361, -3.278], [0.0, 6.18, -3.278], [-2.185, 7.725, -3.278], [-6.555, 7.725, -3.278], [2.185, 7.725, -3.278], [-2.185, 9.27, -1.092], [-6.555, 9.27, -1.092], [-2.185, 3.09, -1.092], [-4.37, 4.635, -1.092], [-4.37, 10.816, -1.092], [0.0, 4.635, -1.092], [-4.37, 6.18, 1.092], [-8.74, 6.18, 1.092], [0.0, 6.18, 1.092], [-2.185, 7.725, 1.092], [-6.555, 7.725, 1.092], [2.185, 7.725, 1.092], [-2.185, 9.27, 3.278], [-6.555, 9.27, 3.278], [-2.185, 3.09, 3.278], [-4.37, 4.635, 3.278], [-4.37, 10.816, 3.278], [0.0, 4.635, 3.278], [-4.37, 6.18, 5.463], [-8.74, 6.18, 5.463], [0.0, 6.18, 5.463], [-2.185, 7.725, 5.463], [-6.555, 7.725, 5.463], [2.185, 7.725, 5.463], [0.04, 4.481, 7.479], [-2.235, 9.343, 7.575], [-4.375, 4.619, 7.642], [-2.195, 3.054, 7.671], [-4.392, 10.858, 7.717], [-6.492, 9.183, 7.737], [-0.088, 6.226, 9.385], [-4.403, 6.216, 9.751], [-2.173, 7.832, 9.744], [2.187, 7.631, 9.853], [-4.34, 12.249, 10.024], [-6.599, 7.795, 10.093], [-0.402, 4.795, 11.586], [-4.331, 4.675, 11.955], [-0.163, 7.73, 12.098], [-4.168, 10.53, 12.206], [-3.557, 7.562, 12.296], [1.641, 3.308, 12.291], [-1.699, 2.481, 12.339], [-2.318, 4.585, 14.211], [-0.111, 2.844, 14.286], [-1.652, 7.186, 14.339], [3.507, 6.444, 14.308], [0.622, 5.477, 14.309], [-6.659, 7.413, 14.346], [1.327, 8.077, 14.357], [-5.911, 9.978, 14.401], [-0.97, 9.677, 14.416], [-4.475, 6.108, 14.46], [-3.146, 11.054, 14.633], [-3.768, 8.578, 14.879], [-0.852, 4.965, 16.649], [2.053, 5.996, 16.697], [-3.757, 3.925, 16.712], [-8.137, 7.008, 16.743], [-5.254, 8.029, 16.814], [-1.575, 2.388, 16.694], [1.311, 3.4, 16.723], [-0.125, 7.542, 16.735], [-3.02, 6.49, 16.789], [-2.309, 9.091, 16.873], [-5.94, 5.469, 16.833], [-4.532, 10.631, 16.858], [-3.042, 11.132, 19.168], [1.334, 8.041, 19.096], [2.766, 3.919, 19.136], [-4.491, 5.991, 19.142], [-1.577, 7.018, 19.121], [-0.135, 2.898, 19.089], [-3.772, 8.553, 19.164], [0.595, 5.471, 19.076], [-6.704, 7.527, 19.138], [-0.828, 9.587, 19.141], [-2.302, 4.435, 19.083], [3.501, 6.506, 19.108], [-2.304, 9.074, 21.467], [2.052, 5.981, 21.473], [-5.231, 8.044, 21.49], [-3.763, 3.927, 21.454], [-0.857, 4.957, 21.432], [0.593, 0.833, 21.461], [-3.025, 6.5, 21.484], [1.317, 3.417, 21.468], [-5.946, 5.47, 21.474], [-0.125, 7.518, 21.481], [-1.589, 2.378, 21.452], [-4.51, 10.615, 21.482]]}, "structure_relaxed_in_r2scan": {"lattice_angstrom": [[4.37, 6.18, 0.0], [-8.74, 6.18, 0.0], [5.261, -0.904, 40.498]], "species": ["Sc", "Sc", "Sc", "Sc", "Sc", "Ir", "Sc", "Ir", "Ir", "Ir", "Ir", "Ir", "Sc", "Sc", "Ir", "Sc", "Ir", "Ir", "Ir", "Sc", "Ir", "Sc", "Sc", "Al", "Sb", "Al", "Al", "Sc", "Sb", "Sb", "Al", "Sb", "Sb", "Sb", "Al", "Al", "Sb", "Al", "Al", "Sb", "Al", "Sb", "Al", "Al", "Al", "Sb", "Sb", "Sb", "Al", "Al", "Al", "Sb", "Sb", "Sb", "Al", "Al", "Al", "Sb", "Sb", "Sb", "Al", "Al", "Al", "Sb", "Sb", "Sb", "Al", "Al", "Al", "Sb", "Sb", "Sb", "Al", "Al", "Al", "Sb", "Sb", "Sb", "Sb", "Al", "Sb", "Al", "Sb", "Al", "Al", "Al", "Sb", "Sb", "Al", "Sb", "Sb", "Sb", "Sc", "Sb", "Sc", "Al", "Al", "Sc", "Ir", "Ir", "Sc", "Sc", "Sc", "Ir", "Ir", "Sc", "Ir", "Ir", "Al", "Ir", "Ir", "Ir", "Ir", "Ir", "Sc", "Sc", "Sc", "Sc", "Ir", "Sc", "Sc", "Ir", "Ir", "Ir", "Ir", "Ir", "Ir", "Sc", "Sc", "Sc", "Sc", "Sc", "Sc", "Ir", "Ir", "Ir", "Ir", "Ir", "Ir", "Sc", "Sc", "Sc", "Sc", "Sc", "Sc"], "cartesian_positions_angstrom": [[-3.218, 2.27, -16.711], [-1.741, 7.388, -16.689], [-3.199, 11.507, -16.736], [2.628, 4.31, -16.705], [-0.256, 3.297, -16.678], [0.432, 5.878, -16.686], [-4.669, 6.33, -16.657], [-1.002, 0.721, -16.673], [-1.014, 9.943, -16.673], [-3.959, 8.912, -16.681], [-2.472, 4.813, -16.619], [-6.826, 7.904, -16.635], [1.8, 6.577, -14.468], [-2.489, 9.352, -14.47], [-4.65, 11.02, -14.398], [-1.088, 5.474, -14.294], [1.249, 3.997, -14.342], [-1.617, 2.914, -14.354], [-6.14, 5.733, -14.363], [0.467, 1.238, -14.294], [-3.373, 6.742, -14.29], [-3.958, 4.0, -14.175], [-5.423, 8.434, -14.145], [-3.224, 11.317, -12.415], [-1.522, 7.727, -12.342], [2.719, 4.93, -12.352], [-4.606, 6.192, -12.264], [0.134, 3.406, -12.082], [-2.149, 1.659, -11.953], [-6.744, 7.542, -11.487], [-2.094, 9.101, -10.054], [-4.361, 4.671, -9.975], [-4.378, 10.68, -9.902], [-0.004, 4.9, -9.751], [-2.136, 3.197, -9.75], [2.045, 3.188, -9.531], [-2.215, 7.774, -7.69], [-4.362, 12.308, -7.704], [-4.35, 6.14, -7.707], [-2.152, 1.55, -7.647], [-0.021, 6.291, -7.532], [-6.55, 7.648, -7.543], [-2.185, 9.27, -5.463], [-6.555, 9.27, -5.463], [-2.185, 3.09, -5.463], [-4.37, 4.635, -5.463], [-4.37, 10.816, -5.463], [0.0, 4.635, -5.463], [-4.37, 6.18, -3.278], [-4.37, 12.361, -3.278], [0.0, 6.18, -3.278], [-2.185, 7.725, -3.278], [-6.555, 7.725, -3.278], [2.185, 7.725, -3.278], [-2.185, 9.27, -1.092], [-6.555, 9.27, -1.092], [-2.185, 3.09, -1.092], [-4.37, 4.635, -1.092], [-4.37, 10.816, -1.092], [0.0, 4.635, -1.092], [-4.37, 6.18, 1.092], [-8.74, 6.18, 1.092], [0.0, 6.18, 1.092], [-2.185, 7.725, 1.092], [-6.555, 7.725, 1.092], [2.185, 7.725, 1.092], [-2.185, 9.27, 3.278], [-6.555, 9.27, 3.278], [-2.185, 3.09, 3.278], [-4.37, 4.635, 3.278], [-4.37, 10.816, 3.278], [0.0, 4.635, 3.278], [-4.37, 6.18, 5.463], [-8.74, 6.18, 5.463], [0.0, 6.18, 5.463], [-2.185, 7.725, 5.463], [-6.555, 7.725, 5.463], [2.185, 7.725, 5.463], [0.038, 4.502, 7.48], [-2.248, 9.345, 7.592], [-4.379, 4.622, 7.631], [-2.193, 3.061, 7.679], [-4.407, 10.873, 7.719], [-6.503, 9.187, 7.747], [-0.096, 6.242, 9.394], [-4.422, 6.202, 9.756], [-2.191, 7.824, 9.737], [2.172, 7.664, 9.866], [-4.368, 12.26, 10.065], [-6.604, 7.792, 10.092], [-0.35, 4.787, 11.54], [-4.284, 4.672, 11.958], [-0.151, 7.731, 12.124], [-4.164, 10.506, 12.212], [-3.534, 7.572, 12.328], [1.612, 3.291, 12.321], [-1.671, 2.533, 12.354], [-2.31, 4.579, 14.251], [-0.124, 2.867, 14.336], [-1.652, 7.176, 14.343], [3.514, 6.486, 14.31], [0.622, 5.482, 14.297], [-6.642, 7.44, 14.352], [1.32, 8.09, 14.351], [-5.892, 10.021, 14.384], [-0.994, 9.672, 14.411], [-4.483, 6.106, 14.453], [-3.138, 11.084, 14.608], [-3.778, 8.598, 14.883], [-0.847, 4.952, 16.667], [2.058, 5.98, 16.692], [-3.761, 3.925, 16.71], [-8.136, 7.002, 16.744], [-5.247, 8.02, 16.806], [-1.58, 2.379, 16.706], [1.318, 3.394, 16.728], [-0.124, 7.531, 16.724], [-3.021, 6.487, 16.778], [-2.301, 9.079, 16.848], [-5.944, 5.463, 16.828], [-4.524, 10.626, 16.843], [-3.041, 11.12, 19.159], [1.336, 8.031, 19.081], [2.772, 3.904, 19.13], [-4.487, 5.978, 19.133], [-1.573, 7.008, 19.102], [-0.128, 2.882, 19.089], [-3.766, 8.545, 19.152], [0.599, 5.46, 19.07], [-6.699, 7.516, 19.134], [-0.83, 9.575, 19.126], [-2.298, 4.43, 19.077], [3.504, 6.491, 19.1], [-2.3, 9.064, 21.464], [2.055, 5.962, 21.468], [-5.222, 8.034, 21.485], [-3.76, 3.912, 21.441], [-0.85, 4.939, 21.434], [0.594, 0.82, 21.462], [-3.024, 6.492, 21.469], [1.323, 3.403, 21.466], [-5.947, 5.461, 21.47], [-0.122, 7.504, 21.462], [-1.584, 2.36, 21.448], [-4.501, 10.605, 21.482]]}}], "notes_on_the_results": {"notes": ["in 1 of its 3 cells the two crystals have mixed, so the interface isn't abrupt: the barrier there is that of the mixed layer found, and not of the contact's own crystal and face, and the interface energy includes the heat of that reaction, as far as this thin cell and short search let it go", "the search could add or remove atoms at the chemical potentials given, as if from a reservoir, and the interface energy includes what that gained; had the two crystals been their only source, with pure elements left over, the same cells would give 1.04 J/m², or less if those elements reacted in turn"]}, "run_times": ["structure search with the learned potential PET-MAD, 3 runs (96 to 145 atoms): 397 to 866 s each on 16 vCPUs (AMD EPYC).", "r²SCAN relaxation in our DFT code, 3 runs (96 to 145 atoms): 125 to 187 s each on 16 vCPUs (Intel Xeon).", "r²SCAN single point in our DFT code (139 atoms): 374 s on 16 vCPUs (AMD EPYC).", "r²SCAN single point in our DFT code (96 atoms): 97 s on 16 vCPUs (AMD EPYC).", "r²SCAN single point in our DFT code (145 atoms): 216 s on 60 vCPUs (Intel Xeon)."]}